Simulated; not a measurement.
{"formula": "MgTi2O5", "space_group": "Cmc2_1", "property": "shifts of the vibrations at Γ with pressure", "method": {"name": "harmonic modes at Γ, from force constants by perturbation theory in r²SCAN, in cells with 2% less and more volume, with the shape and atoms relaxed", "program": "The DFT code, with our own scripts for the modes and their slopes", "known_error": "In our tests on 14 insulators without moments, half of 62 measured slopes, all under 10 cm⁻¹ per GPa, were met within 0.4, and nine in ten within 1.1."}, "notes": ["A Grüneisen parameter is −d ln ν/d ln V, and a slope is that times the frequency over the bulk modulus, both at zero pressure and 0 K.", "In our tests, two codes' Grüneisen parameters differed by up to 0.15 for lines above 170 cm⁻¹, and mostly by up to 0.4 for those from 90 to 150, and none under 90 was compared. For a line near 90 cm⁻¹ that pressure softens fast, they were −5.9 and −4.4.", "Polar modes are taken at their transverse frequencies.", "The remaining notes are on the crystal's structure and ground state.", "In a wide-gap oxide of Ti, V, Nb, Ta, Mo or W, the gap in r²SCAN is typically 0 to 15% below the measured edge of absorption, by our tests."], "structure": {"cell": {"a": 3.742, "b": 9.848, "c": 9.85}, "sites": [["Mg", "4a", 0, 0.1438, 0], ["Ti", "4a", 0, 0.1348, 0.3787], ["Ti", "4a", 0, 0.1852, 0.6824], ["O", "4a", 0, 0.043, 0.8141], ["O", "4a", 0, 0.0482, 0.5527], ["O", "4a", 0, 0.2539, 0.1974], ["O", "4a", 0, 0.2935, 0.5129], ["O", "4a", 0, 0.3186, 0.8549]], "relaxed_in": "r²SCAN", "starting_structure": "a calculated one from the Materials Project"}, "values": {"highest_mode_slope_cm-1_per_GPa": 4.7, "highest_mode_gruneisen_parameter": 1.02, "least_gruneisen_parameter_of_modes_from_50_cm-1": -3.9, "modes": [{"frequency_cm-1": 121, "symmetry": "A1", "allowed_in": "Raman and infrared", "gruneisen_parameter": 3.9, "slope_cm-1_per_GPa": 2.7, "kinetic_energy_and_motion": "Ti 84%, O 16%"}, {"frequency_cm-1": 134, "symmetry": "A2", "allowed_in": "Raman", "gruneisen_parameter": 1.4, "slope_cm-1_per_GPa": 1.0, "kinetic_energy_and_motion": "Ti 57%, O 39%"}, {"frequency_cm-1": 137, "symmetry": "A2", "allowed_in": "Raman", "gruneisen_parameter": 1.1, "slope_cm-1_per_GPa": 0.9, "kinetic_energy_and_motion": "Ti 75%, O 24%"}, {"frequency_cm-1": 138, "symmetry": "A1", "allowed_in": "Raman and infrared", "gruneisen_parameter": 4.3, "slope_cm-1_per_GPa": 3.4, "kinetic_energy_and_motion": "O 73%, Ti 16%"}, {"frequency_cm-1": 142, "symmetry": "B1", "allowed_in": "Raman and infrared", "gruneisen_parameter": -3.9, "slope_cm-1_per_GPa": -3.2, "kinetic_energy_and_motion": "O 95%"}, {"frequency_cm-1": 182, "symmetry": "B1", "allowed_in": "Raman and infrared", "gruneisen_parameter": 2.31, "slope_cm-1_per_GPa": 2.4, "kinetic_energy_and_motion": "Ti 98%"}, {"frequency_cm-1": 198, "symmetry": "B2", "allowed_in": "Raman and infrared", "gruneisen_parameter": 2.05, "slope_cm-1_per_GPa": 2.3, "kinetic_energy_and_motion": "Ti 51%, O 33%, Mg 16%"}, {"frequency_cm-1": 212, "symmetry": "A2", "allowed_in": "Raman", "gruneisen_parameter": -1.08, "slope_cm-1_per_GPa": -1.3, "kinetic_energy_and_motion": "O 68%, Mg 20%"}, {"frequency_cm-1": 218, "symmetry": "A1", "allowed_in": "Raman and infrared", "gruneisen_parameter": 2.69, "slope_cm-1_per_GPa": 3.4, "kinetic_energy_and_motion": "O 46%, Ti 36%, Mg 17%"}, {"frequency_cm-1": 240, "symmetry": "B2", "allowed_in": "Raman and infrared", "gruneisen_parameter": 2.9, "slope_cm-1_per_GPa": 4.0, "kinetic_energy_and_motion": "Ti 37%, O 33%, Mg 30%"}, {"frequency_cm-1": 245, "symmetry": "A2", "allowed_in": "Raman", "gruneisen_parameter": -0.53, "slope_cm-1_per_GPa": -0.7, "kinetic_energy_and_motion": "O 64%, Ti 32%"}, {"frequency_cm-1": 253, "symmetry": "B2", "allowed_in": "Raman and infrared", "gruneisen_parameter": 1.62, "slope_cm-1_per_GPa": 2.4, "kinetic_energy_and_motion": "O 56%, Ti 23%, Mg 21%"}, {"frequency_cm-1": 255, "symmetry": "B1", "allowed_in": "Raman and infrared", "gruneisen_parameter": 1.46, "slope_cm-1_per_GPa": 2.1, "kinetic_energy_and_motion": "Ti 43%, Mg 33%, O 25%"}, {"frequency_cm-1": 257, "symmetry": "A1", "allowed_in": "Raman and infrared", "gruneisen_parameter": 2.19, "slope_cm-1_per_GPa": 3.2, "kinetic_energy_and_motion": "Mg 50%, Ti 38%"}, {"frequency_cm-1": 260, "symmetry": "B2", "allowed_in": "Raman and infrared", "gruneisen_parameter": 1.4, "slope_cm-1_per_GPa": 2.1, "kinetic_energy_and_motion": "O 58%, Ti 32%"}, {"frequency_cm-1": 269, "symmetry": "A2", "allowed_in": "Raman", "gruneisen_parameter": 0.57, "slope_cm-1_per_GPa": 0.9, "kinetic_energy_and_motion": "O 43%, Mg 41%, Ti 16%"}, {"frequency_cm-1": 284, "symmetry": "B1", "allowed_in": "Raman and infrared", "gruneisen_parameter": -0.65, "slope_cm-1_per_GPa": -1.1, "kinetic_energy_and_motion": "O 86%"}, {"frequency_cm-1": 303, "symmetry": "A1", "allowed_in": "Raman and infrared", "gruneisen_parameter": 2.62, "slope_cm-1_per_GPa": 4.6, "kinetic_energy_and_motion": "O 68%, Mg 19%; stretches Ti–O"}, {"frequency_cm-1": 313, "symmetry": "A1", "allowed_in": "Raman and infrared", "gruneisen_parameter": 2.59, "slope_cm-1_per_GPa": 4.7, "kinetic_energy_and_motion": "O 72%, Mg 24%; stretches Mg–O"}, {"frequency_cm-1": 335, "symmetry": "B2", "allowed_in": "Raman and infrared", "gruneisen_parameter": 2.47, "slope_cm-1_per_GPa": 4.8, "kinetic_energy_and_motion": "O 75%, Mg 23%; stretches Mg–O"}, {"frequency_cm-1": 356, "symmetry": "B2", "allowed_in": "Raman and infrared", "gruneisen_parameter": 1.49, "slope_cm-1_per_GPa": 3.0, "kinetic_energy_and_motion": "Ti 49%, O 30%, Mg 22%"}, {"frequency_cm-1": 368, "symmetry": "A1", "allowed_in": "Raman and infrared", "gruneisen_parameter": 2.28, "slope_cm-1_per_GPa": 4.8, "kinetic_energy_and_motion": "O 85%; stretches Ti–O"}, {"frequency_cm-1": 386, "symmetry": "A1", "allowed_in": "Raman and infrared", "gruneisen_parameter": 1.75, "slope_cm-1_per_GPa": 3.9, "kinetic_energy_and_motion": "O 54%, Ti 39%; stretches Ti–O"}, {"frequency_cm-1": 403, "symmetry": "B2", "allowed_in": "Raman and infrared", "gruneisen_parameter": 1.37, "slope_cm-1_per_GPa": 3.2, "kinetic_energy_and_motion": "O 69%, Ti 17%"}, {"frequency_cm-1": 426, "symmetry": "B2", "allowed_in": "Raman and infrared", "gruneisen_parameter": 1.66, "slope_cm-1_per_GPa": 4.1, "kinetic_energy_and_motion": "O 36%, Ti 36%, Mg 28%"}, {"frequency_cm-1": 430, "symmetry": "B1", "allowed_in": "Raman and infrared", "gruneisen_parameter": 2.92, "slope_cm-1_per_GPa": 7.2, "kinetic_energy_and_motion": "O 75%, Mg 19%; stretches Ti–O"}, {"frequency_cm-1": 432, "symmetry": "A2", "allowed_in": "Raman", "gruneisen_parameter": 3.1, "slope_cm-1_per_GPa": 7.7, "kinetic_energy_and_motion": "O 93%; stretches Ti–O"}, {"frequency_cm-1": 445, "symmetry": "B2", "allowed_in": "Raman and infrared", "gruneisen_parameter": 1.11, "slope_cm-1_per_GPa": 2.8, "kinetic_energy_and_motion": "O 83%"}, {"frequency_cm-1": 447, "symmetry": "A1", "allowed_in": "Raman and infrared", "gruneisen_parameter": 1.37, "slope_cm-1_per_GPa": 3.5, "kinetic_energy_and_motion": "O 58%, Mg 33%; stretches Mg–O"}, {"frequency_cm-1": 460, "symmetry": "B2", "allowed_in": "Raman and infrared", "gruneisen_parameter": 0.68, "slope_cm-1_per_GPa": 1.8, "kinetic_energy_and_motion": "O 69%, Ti 26%"}, {"frequency_cm-1": 468, "symmetry": "A1", "allowed_in": "Raman and infrared", "gruneisen_parameter": 0.58, "slope_cm-1_per_GPa": 1.6, "kinetic_energy_and_motion": "O 86%"}, {"frequency_cm-1": 490, "symmetry": "B2", "allowed_in": "Raman and infrared", "gruneisen_parameter": 1.16, "slope_cm-1_per_GPa": 3.2, "kinetic_energy_and_motion": "O 88%; stretches Ti–O"}, {"frequency_cm-1": 493, "symmetry": "A1", "allowed_in": "Raman and infrared", "gruneisen_parameter": 1.06, "slope_cm-1_per_GPa": 3.0, "kinetic_energy_and_motion": "O 50%, Ti 31%, Mg 19%"}, {"frequency_cm-1": 523, "symmetry": "A1", "allowed_in": "Raman and infrared", "gruneisen_parameter": 1.13, "slope_cm-1_per_GPa": 3.4, "kinetic_energy_and_motion": "O 84%"}, {"frequency_cm-1": 525, "symmetry": "A1", "allowed_in": "Raman and infrared", "gruneisen_parameter": 1.09, "slope_cm-1_per_GPa": 3.3, "kinetic_energy_and_motion": "O 68%, Ti 32%; stretches Ti–O"}, {"frequency_cm-1": 525, "symmetry": "B2", "allowed_in": "Raman and infrared", "gruneisen_parameter": 1.25, "slope_cm-1_per_GPa": 3.8, "kinetic_energy_and_motion": "O 74%, Ti 25%; stretches Ti–O"}, {"frequency_cm-1": 569, "symmetry": "A2", "allowed_in": "Raman", "gruneisen_parameter": 1.95, "slope_cm-1_per_GPa": 6.4, "kinetic_energy_and_motion": "O 81%, Mg 18%; stretches Ti–O and Mg–O"}, {"frequency_cm-1": 601, "symmetry": "B1", "allowed_in": "Raman and infrared", "gruneisen_parameter": 1.61, "slope_cm-1_per_GPa": 5.6, "kinetic_energy_and_motion": "O 99%; stretches Ti–O"}, {"frequency_cm-1": 643, "symmetry": "B1", "allowed_in": "Raman and infrared", "gruneisen_parameter": 1.9, "slope_cm-1_per_GPa": 7.0, "kinetic_energy_and_motion": "O 79%, Mg 21%; stretches Mg–O"}, {"frequency_cm-1": 661, "symmetry": "A2", "allowed_in": "Raman", "gruneisen_parameter": 1.69, "slope_cm-1_per_GPa": 6.4, "kinetic_energy_and_motion": "O 88%; stretches Mg–O"}, {"frequency_cm-1": 682, "symmetry": "B2", "allowed_in": "Raman and infrared", "gruneisen_parameter": 0.88, "slope_cm-1_per_GPa": 3.5, "kinetic_energy_and_motion": "O 87%; stretches Ti–O"}, {"frequency_cm-1": 691, "symmetry": "A1", "allowed_in": "Raman and infrared", "gruneisen_parameter": 1.14, "slope_cm-1_per_GPa": 4.5, "kinetic_energy_and_motion": "O 92%; stretches Ti–O"}, {"frequency_cm-1": 754, "symmetry": "B2", "allowed_in": "Raman and infrared", "gruneisen_parameter": 1.38, "slope_cm-1_per_GPa": 6.0, "kinetic_energy_and_motion": "O 86%; stretches Ti–O"}, {"frequency_cm-1": 786, "symmetry": "A1", "allowed_in": "Raman and infrared", "gruneisen_parameter": 1.23, "slope_cm-1_per_GPa": 5.6, "kinetic_energy_and_motion": "O 96%; stretches Ti–O"}, {"frequency_cm-1": 806, "symmetry": "B2", "allowed_in": "Raman and infrared", "gruneisen_parameter": 1.02, "slope_cm-1_per_GPa": 4.7, "kinetic_energy_and_motion": "O 83%; stretches Ti–O"}], "bulk_modulus_GPa": 174, "percent_change_of_axes_for_1_percent_of_volume": {"a": 0.19, "b": 0.43, "c": 0.38}}, "measured": ["Measured on MgTi2O5 (Cmcm): bulk modulus 167 GPa (single crystal, high-pressure single-crystal X-ray diffraction to 8 GPa).", "Measured on MgTi2O5 (karrooite (pseudobrookite type), Cmcm): bulk modulus 158 GPa (disordered cations, K' fixed at 4, high-pressure X-ray diffraction)."], "ground_state": {"method": "r²SCAN", "program": "dft", "energy_above_hull_meV_per_atom": 23, "magnetic_order": "none"}, "notes_on_the_results": {"notes": ["A separate calculation of its harmonic spectrum, by frozen waves, found no imaginary mode at its own wavevectors.", "The remaining notes are on the crystal's structure and ground state.", "The crystal lies 23 meV per atom above another structure of this formula, one from the Materials Project in space group Cmcm."]}, "run_times": {"this_property": ["r²SCAN relaxation in a fixed cell, 6 runs (16 atoms, 240 k-points): from 17 s (2 steps) to 36 s (7 steps) on 16 vCPUs (AMD EPYC), summing to 2.7 min.", "r²SCAN DFPT Γ-point phonons with their ground state, 3 runs (16 atoms, 48 k-points): 19 to 27 s each on 16 vCPUs, summing to 68 s.", "Together these used 61 vCPU-minutes."]}}